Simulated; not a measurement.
{"formula": "NiPdAuSn", "space_group": "F-43m", "property": "Mössbauer parameters", "of": {"nucleus": "119Sn"}, "method": {"name": "r²SCAN", "program": "dft", "known_error": "In our tests its isomer shifts missed 27 measured ones by 0.12 mm/s on average, and its splittings were typically a quarter off, and too large for tin(II)."}, "notes": ["The parameters are for atoms at rest. Velocities are for the γ ray of 23.87 keV.", "The isomer shift is against CaSnO₃ or SnO₂, from the density at the nucleus by a straight line that is fitted to the measured shifts of 27 sites. How well it ranks similar crystals hasn't been tested.", "The values leave out spin–orbit coupling."], "values": {"sites": {"Sn": {"isomer_shift_mm_per_s": 1.49, "quadrupole_splitting_mm_per_s": 0}}}, "structure": {"cell": {"a": 6.315}, "sites": [["Ni", "4a", 0, 0, 0], ["Pd", "4b", 0.5, 0.5, 0.5], ["Au", "4c", 0.25, 0.25, 0.25], ["Sn", "4d", 0.75, 0.75, 0.75]], "relaxed_in": "r²SCAN", "starting_structure": "a calculated one from the Open Quantum Materials Database"}, "ground_state": {"method": "r²SCAN", "program": "dft", "energy_above_hull_meV_per_atom": 96, "magnetic_order": "none"}, "notes_on_the_results": {"notes": ["By Löwdin's projections, Sn's valence shell holds 1.43 s and 3.00 p electrons. These counts move charge from anions to cations, so they compare only between sites with like neighbours, and to about 0.03 electron. In a few test crystals an s electron was worth about +3.6 mm/s of shift, and a p electron −0.4."]}, "run_times": {"this_property": ["r²SCAN single point with electric field gradients, 2 runs (4 atoms): 31 s (18×18×18 k-mesh) and 54 s (25×25×25 k-mesh) on 4 vCPUs (Intel Xeon).", "r²SCAN single point (4 atoms, 15×15×15 k-mesh): 28 s on 4 vCPUs (Intel Xeon).", "Together these used 7.5 vCPU-minutes."]}}